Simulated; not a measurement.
{"formula": "Ba2AgGa4Al3", "space_group": "P-4m2", "property": "electric field gradients and quadrupole couplings", "method": {"name": "r²SCAN", "program": "dft", "known_error": "In our tests on 74 crystals, 83 quadrupole couplings of various elements lay typically 10% from the measured ones, and within 25% four times in five, though small ones can be far off."}, "notes": ["The gradients are for atoms at rest. Vzz is the tensor's principal value of largest size. A coupling is the size of eQVzz/h, for the isotope's tabulated quadrupole moment Q (Stone, IAEA, INDC(NDS)-0833, 2021). A site's number counts its element's sites in the structure's order."], "caution": "Some of these results are doubtful; see the notes after them.", "structure": {"cell": {"a": 4.553, "c": 11.035}, "sites": [["Ba", "2g", 0, 0.5, 0.2536], ["Ag", "1a", 0, 0, 0], ["Ga", "1c", 0.5, 0.5, 0.5], ["Ga", "1d", 0, 0, 0.5], ["Ga", "2g", 0, 0.5, 0.8701], ["Al", "1b", 0.5, 0.5, 0], ["Al", "2g", 0, 0.5, 0.6278]], "relaxed_in": "r²SCAN", "starting_structure": "a calculated one from the Alexandria database"}, "values": {"sites": {"Ba": {"Vzz_1e21_V_per_m2": -3.11, "asymmetry": 0.82, "isotope": "137Ba", "quadrupole_coupling_size_MHz": 17.8, "highest_NQR_line_MHz": 9.82}, "Ag": {"Vzz_1e21_V_per_m2": -1.36, "asymmetry": 0.0}, "Ga1": {"Vzz_1e21_V_per_m2": -7.54, "asymmetry": 0.0, "isotope": "69Ga", "quadrupole_coupling_size_MHz": 31.2, "highest_NQR_line_MHz": 15.6}, "Ga2": {"Vzz_1e21_V_per_m2": -6.95, "asymmetry": 0.0, "isotope": "69Ga", "quadrupole_coupling_size_MHz": 28.7, "highest_NQR_line_MHz": 14.4}, "Ga3": {"Vzz_1e21_V_per_m2": 1.64, "asymmetry": 0.97, "isotope": "69Ga", "quadrupole_coupling_size_MHz": 6.78, "highest_NQR_line_MHz": 3.89}, "Al1": {"Vzz_1e21_V_per_m2": -1.31, "asymmetry": 0.0, "Vzz_axis": "along c", "isotope": "27Al", "quadrupole_coupling_size_MHz": 4.64, "highest_NQR_line_MHz": 1.39}, "Al2": {"Vzz_1e21_V_per_m2": -0.19, "asymmetry": 0.56, "Vzz_axis": "along c (towards a neighbouring Ga)", "isotope": "27Al", "quadrupole_coupling_size_MHz": 0.658, "highest_NQR_line_MHz": 0.187}}}, "ground_state": {"method": "r²SCAN", "program": "dft", "energy_above_hull_meV_per_atom": 35, "magnetic_order": "none"}, "notes_on_the_results": {"notes": ["At Al2, a coarser mesh of k-points changes the gradient by 7%.", "By Löwdin's projections, Al1's p orbital along the axis of Vzz holds 0.72 electrons, and the two across it 0.69 each on average; Al2's p orbital along the axis of Vzz holds 0.68 electrons, and the two across it 0.67 each on average. These counts move charge from anions to cations, so they compare only between sites with like neighbours, and to about 0.03 electron. In our tests an imbalance of under 0.2 electron followed the gradient poorly.", "At Ba, Ag, Ga1, Ga2 and Ga3, a coarser mesh of k-points may change the gradient by up to a quarter, or by 0.04 × 10²¹ V/m² where it is small.", "Where the asymmetry is near 1, Vzz's sign and axis say little."]}, "run_times": {"this_property": ["r²SCAN single point with electric field gradients (10 atoms, 1,620 k-points): 21 s on 16 vCPUs (AMD EPYC).", "r²SCAN single point with electric field gradients (10 atoms, 784 k-points): 41 s on 4 vCPUs (AMD EPYC).", "r²SCAN single point (10 atoms, 384 k-points): 28 s on 4 vCPUs (AMD EPYC).", "Together these used 10 vCPU-minutes."]}}